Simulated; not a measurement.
{"formula": "Pd12Cu6Sb", "space_group": "R-3", "property": "relaxed structure and formation energy", "method": {"name": "r²SCAN", "program": "dft", "known_error": "On alloys and other crystals with few anions or none in our tests, it missed measured formation enthalpies by 0.05 eV per atom and volumes by 1.5% on average. Its competing phases and elements may have used any of our builds. Put on one zero, their energies agreed within 0.13 meV per atom in nine of ten, but about one magnetic run in fifty ended in another state."}, "notes": ["A learned potential took the relaxation's first steps, and DFT finished it. No distortion of lower symmetry was looked for, except any that an order of spins or orbitals brings, so the crystal may be unstable against one.", "The values with spin–orbit coupling rest on a further run, with no atom moved. All the others leave it out.", "The hull is built from a list of measured and predicted phases of these elements, in the same method. Most of those were relaxed by a learned potential and then loosely by DFT, which in a few left the potential's cell as it was.", "In our tests the cohesive energies of 22 transition metals missed by 0.4 eV per atom on average, and a compound carries its elements' errors in proportion.", "The states at the Fermi level are averaged over about 0.1 eV.", "A label such as Pd1 counts that element's sites, in the structure's order.", "The formation energy is relative to fcc Pd (ferromagnetic in r²SCAN, unlike the real metal; the moments lower that metal by about 10 meV per Pd atom), fcc Cu and rhombohedral Sb.", "Our list of phases has no other structure of this formula, so none was compared."], "structure": {"cell": {"a": 11.82, "c": 6.691}, "sites": [["Pd", "18f", 0.0131, 0.1422, 0.6627], ["Pd", "18f", 0.0652, 0.5598, 0.6715], ["Cu", "18f", 0.034, 0.2806, 0.3302], ["Sb", "3a", 0, 0, 0]], "relaxed_in": "r²SCAN", "before_relaxation": {"source": "a calculated one from the Alexandria database", "space_group": "R-3", "cell": {"a": 11.95, "c": 6.781}, "sites": [["Pd", "18f", 0.0132, 0.1422, 0.6628], ["Pd", "18f", 0.0657, 0.56, 0.6712], ["Cu", "18f", 0.034, 0.2803, 0.3305], ["Sb", "3a", 0, 0, 0]]}}, "values": {"formation_energy_eV_per_atom": -0.147, "energy_above_hull_meV_per_atom": 32, "cohesive_energy_eV_per_atom": 4.1, "band_gap_eV": 0.0, "states_at_fermi_level_per_eV_per_atom": 0.59, "unenhanced_sommerfeld_coefficient_mJ_per_K2_per_mol_of_atoms": 1.4, "density_g_per_cm3": 10.95, "volume_Å3_per_atom": 14.2, "magnetic_order": "none", "formation_energy_with_spin_orbit_eV_per_atom": -0.145, "band_gap_with_spin_orbit_eV": 0.0, "states_at_fermi_level_with_spin_orbit_per_eV_per_atom": 0.59, "dimensions_of_bonding": 3, "is_polar": false, "nearest_neighbours_Å": {"Pd–Cu": 2.65, "Pd–Pd": 2.65, "Pd–Sb": 2.76}, "neighbours": {"Pd1": "7 Pd at 2.65 to 2.81 Å, 4 Cu at 2.65 to 2.76 Å and 1 Sb at 2.77 Å [cuboctahedron]", "Pd2": "6 Pd at 2.65 to 2.81 Å, 5 Cu at 2.67 to 2.73 Å and 1 Sb at 2.76 Å [cuboctahedron]", "Cu": "9 Pd at 2.65 to 2.76 Å and 3 Cu (2 at 2.72 and 1 at 2.73 Å) [cuboctahedron]", "Sb": "12 Pd (6 at 2.76 and 6 at 2.77 Å) [cuboctahedron]"}, "shortest_distances_of_other_pairs_Å": {"Cu–Sb": 3.84}, "lowest_mixture_of_other_formulas": [{"formula": "PdCu", "space_group": "Pm-3m", "share_of_atoms": 0.632, "formation_energy_eV_per_atom": -0.124, "structure_is_from": "the Materials Project"}, {"formula": "Pd13Sb2", "space_group": "P-1", "share_of_atoms": 0.263, "formation_energy_eV_per_atom": -0.256, "structure_is_by_analogy": true}, {"formula": "Pd5Sb", "space_group": "C2/m", "share_of_atoms": 0.105, "formation_energy_eV_per_atom": -0.315, "structure_is_by_analogy": true}], "energy_above_that_mixture_meV_per_atom": 32}, "notes_on_the_results": {"notes": ["The relaxed crystal is itself among the listed phases, one from Alexandria.", "No lower state came from starting with parallel spins."]}, "run_times": {"relaxation_and_ground_state": ["The learned potential PET-MAD, first guess at the structure, which DFT may not use (19 atoms): 12 s on 4 vCPUs (AMD EPYC).", "r²SCAN single point, 5 runs (19 atoms): from 21 s (32 k-points, spin-polarised) to 81 s (392 k-points) on 4 vCPUs, summing to 3.8 min.", "r²SCAN relaxation (19 atoms, 175 k-points, 4 steps): 10 s on 16 vCPUs (AMD EPYC).", "r²SCAN single point with band energies (19 atoms, 200 k-points, bands at 154 k-points): 16 s on 16 vCPUs (AMD EPYC).", "r²SCAN single point with density of states (19 atoms, 80 k-points, 640-point k-mesh for the density of states): 57 s on 4 vCPUs (Intel Xeon 6975P-C).", "r²SCAN+SOC single point with density of states (19 atoms, 80 k-points, 640-point k-mesh for the density of states): 2.0 min on 16 vCPUs (Intel Xeon Platinum 8259CL).", "Together these used 59 vCPU-minutes."]}}